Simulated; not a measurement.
{"formula": "Pt5AgZn6", "space_group": "Cmmm", "property": "orbital make-up of the electronic states", "method": {"name": "r²SCAN, with Löwdin's projections of the states", "program": "our DFT code", "known_error": "In our tests on 61 crystals, our DFT code and VASP agreed within 0.05 eV on a centre and 1 point on a share nine times in ten, but another choice of orbitals often changes a share by 10 to 60% of itself, and typically moves a centre by 0.1 eV, or by 0.3 for an early metal's d and 0.7 for a metal's p."}, "notes": ["Our DFT code projects the states on free atoms' orbitals, made orthogonal by Löwdin's method, and our own script averages over energy, so counts and shares are approximate.", "A shell's centre is the mean energy of the middle 80% of its filled states, over all its element's atoms, and its marks are the means around their 10% and 90% points. Its count includes its share of the bonds, so a formally empty shell has one too.", "In our tests against measurement (in arXiv:1505.05245 and arXiv:2007.11150), r²SCAN put the d states of Zn and Cd 1.6 to 3.2 eV too high.", "Energies are from the Fermi level, and states are counted down to −12 eV, or −17 for Zn 3d. A shell may have gaps between its marks, so its centre is a mean and needn't be a level. Weight in a distant band can pull a mark far out, and the centre too.", "Densities of states are of both spins, and are converged to about 5%, except beside narrow peaks and in dips. Those at the Fermi level are averaged over about 0.1 eV, so beside a steep edge they take in its tail.", "These states are calculated without spin–orbit coupling, which would split Pt 5d."], "caution": "Some of these results are doubtful; see the notes after them.", "values": {"filled_shells": {"Pt 5d": {"electrons_per_atom": 9.3, "centre_eV": -3.51, "lower_mark_eV": -6.3, "upper_mark_eV": -1.8}, "Ag 4d": {"electrons_per_atom": 9.8, "centre_eV": -5.6, "lower_mark_eV": -7.2, "upper_mark_eV": -3.7}, "Zn 3d": {"electrons_per_atom": 10.0, "centre_eV": -7.6, "lower_mark_eV": -8.1, "upper_mark_eV": -6.5}}, "states_at_the_fermi_level_per_eV_per_atom": 0.21, "mean_states_per_eV_per_atom_in_ranges_from_the_fermi_level": {"−1.5 to 0 eV": 0.27, "−0.3 to 0 eV": 0.21, "0 to 0.3 eV": 0.21, "0 to 1.5 eV": 0.27}, "shares_at_the_fermi_level_percent": {"Pt 5d": 30, "Ag 4d": 2, "Zn 3d": 2, "the rest": 66}, "states_at_the_fermi_level_per_eV_per_atom_of_its_element": {"Pt 5d": 0.16, "Ag 4d": 0.047, "Zn 3d": 0.007}}, "structure": {"cell": {"a": 4.029, "b": 12.069, "c": 7.08}, "sites": [["Pt", "2a", 0, 0, 0], ["Pt", "4i", 0, 0.334, 0], ["Pt", "4j", 0, 0.3346, 0.5], ["Ag", "2d", 0, 0, 0.5], ["Zn", "4l", 0, 0.5, 0.2436], ["Zn", "8n", 0, 0.1696, 0.2465]], "relaxed_in": "r²SCAN", "starting_structure": "a calculated one from the Alexandria database"}, "ground_state": {"method": "r²SCAN", "program": "our DFT code", "energy_above_hull_meV_per_atom": 18, "magnetic_order": "none"}, "notes_on_the_results": {"notes": ["Within 1.5 eV of the Fermi level the density of states, per eV and atom and averaged over about 0.1 eV, is highest (0.48) at the lower end of that range. Within 1.5 eV of the Fermi level it is lowest (0.21) at −0.15 eV.", "The rest of the states lies in shells that aren't named, such as most elements' outer s, or in no orbital, as between the atoms. At the Fermi level it is so large that the named shells are a poor description. Most metals' empty p shells aren't projected on, so their neighbours' counts and shares take in part of that weight."]}, "run_times": {"this_property": ["Our DFT code, r²SCAN single point with density of states (12 atoms, 405 k-points, 2,890-point k-mesh for the density of states): 45 s on 16 vCPUs (AMD EPYC)."]}}